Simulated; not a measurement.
{"formula": "NaSO2", "space_group": "P2/c", "property": "refractive index and optical absorption", "method": {"name": "r²SCAN by independent particles, moved to HSE06's gap, without excitons, local fields, phonons or spin–orbit coupling", "program": "dft", "known_error": "In our tests on 54 crystals with direct gaps over 1.2 eV, it missed the refractive index measured below the gap by 3% on average, while Abbe numbers were about a quarter too high, and absorption near the edge was often only half the measured."}, "notes": ["Local fields, which are strong in a molecule or a molecular ion, would lower the index most along its bonds, and can halve the birefringence.", "The onsets share the error of HSE06's gap. In our tests on 150 semiconductors to which it gave 1 to 4 eV, HSE06 missed the measured gap by 0.3 eV on average, and was up to about 1 eV too narrow in ionic ones.", "Coordinates of k are in the reciprocal axes of the conventional cell.", "The remaining notes are on the crystal's structure and ground state.", "The gap in r²SCAN is typically 20 to 30% too narrow, by our tests."], "values": {"refractive_index_at_long_wavelengths": 1.82, "electronic_permittivity": 3.35, "refractive_index_at_589_nm": 1.91, "refractive_index_at_589_nm_by_polarisation": {"along b": 1.64, "at 30° from a": 1.8, "at 59° from c": 2.29}, "birefringence_at_long_wavelengths": 0.462, "birefringence_at_589_nm": 0.655, "abbe_number": 11, "onset_of_direct_absorption_at_1_per_μm_eV": 3.47, "onset_above_band_gap_eV": 0.01, "onset_of_direct_absorption_at_10_per_μm_eV": 3.59, "direct_absorption_at_589_nm_per_μm": 0, "efficiency_of_an_ideal_solar_cell_0.5_μm_thick_by_direct_absorption_percent": 1.4}, "structure": {"cell": {"a": 6.414, "b": 6.438, "c": 6.588, "beta": 119.54}, "sites": [["Na", "4g", 0.237, 0.1506, 0.0212], ["S", "4g", 0.3073, 0.3474, 0.5705], ["O", "4g", 0.1801, 0.1895, 0.6428], ["O", "4g", 0.3833, 0.2414, 0.413]], "relaxed_in": "r²SCAN", "starting_structure": "a measured one from the Crystallography Open Database"}, "ground_state": {"method": "r²SCAN", "program": "dft", "energy_above_hull_meV_per_atom": 185, "magnetic_order": "none"}, "notes_on_the_results": {"notes": ["Every transition is moved up by 0.76 eV, which makes the least direct gap 3.47 eV, as in HSE06. That is also its band gap, to within 0.02 eV.", "The transition across r²SCAN's least direct gap, at the zone-boundary point k = (0.5, 0.5, 0), is allowed: its Kane energy 2|p|²/m is 1.52 eV, as a mean over polarisations. That is summed over the 2 transitions within about 0.03 eV of the lowest.", "Some polarisation reaches 1 per μm at 3.47 eV, and each has done so by 4.44 eV. But they don't all reach it at once until 4.72 eV.", "Up to 10 eV, the mean ε₂, smoothed by 0.1 eV, has peaks of 7.2 at 3.8 eV, 1.9 at 6.8 eV and 4.1 at 8.8 eV.", "The mean indices, the absorption, its onsets and the efficiency are from n and k averaged over the three principal polarisations, whose permittivities are the eigenvalues of the complex tensor. The electronic permittivity is the mean of those eigenvalues in the static limit, and so needn't be the mean index squared."]}, "run_times": {"this_property": ["HSE06 single point with band energies (16 atoms, 36 k-points, bands at 5 k-points): 15 s on 16 vCPUs (AMD EPYC).", "r²SCAN single point with independent-particle optics (16 atoms, 72 k-points, 36-point k-mesh for the optics, 105 bands, k·p interpolation between the k-points): 37 s on 4 vCPUs (AMD EPYC).", "r²SCAN single point with independent-particle optics (16 atoms, 72 k-points, 1 k-point for the optics, 27 empty bands): 14 s on 4 vCPUs (AMD EPYC).", "Together these used 7.4 vCPU-minutes."]}}